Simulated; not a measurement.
{"property": "binding of a point defect to a dislocation", "host": "Si", "host_structure": "diamond-cubic", "dislocation": "Lomer edge dislocation", "burgers_vector": "1/2⟨110⟩, 3.85 Å long", "line": "⟨110⟩", "glide_plane": "{001}", "form": "5/7 ring (rings as seen along the line)", "defect": "interstitial Pt", "series": ["Interstitials at the Lomer edge dislocation in Si, by defect", "Interstitial Pt at the dislocations of Si, by dislocation", "Interstitial Pt at the Lomer edge dislocation in diamond-cubic elements, by host"], "definition": "The defect's energy in the perfect crystal less that at its best place found at the core, each over the same cell without it, so that a positive value means attraction. The defect is defined by the atoms added and removed, and may take any shape. The main value has the Fermi level at the middle of each method's own gap, and on each side the charge that HSE06 makes stable there, among those found. The cores' own bands keep their filling.", "cell": "A periodic cell of 560 atoms, 15.4 Å long along the line, has two straight dislocations of opposite sign. Each lies 19 Å from the nearest other, and the cell was strained to cancel its mean stress, except along the line. One dislocation takes the defect.", "method": "Plane-wave PAW DFT in our DFT code, at 0 K, with no vibrations or spin–orbit coupling. Every run has a cutoff of 330 eV (the middle of its fade, and below the program's default for many elements) and Gaussian smearing of 0.01 eV. r²SCAN relaxed the structures, at its own lattice. The values in HSE06 and a dielectric-dependent r²SCAN hybrid (8.5% exact exchange, which is 1/ε∞ in r²SCAN) are single points on those. Each supercell's energy follows our DFT code's search for lower electronic states, magnetic ones included. The reference is a perfect supercell of 576 atoms with the same length along the line. Forces are under 0.02 eV/Å, at the k-point (¼, ¼, ¼). Charged cells have Kumagai and Oba's correction, with r²SCAN's static permittivity (a mean of 11.7), and the two cells are aligned by the potential at the atoms farthest from the cores. A charge counts only where our own test finds its carriers bound to the defect, and not spread through the cell or along a core. A carrier that only a hybrid's own relaxation would trap is missed.", "search": "At the core the learned potential PET-MAD made 96 relaxations, from unlike hollows and other places and from random leaps. At each charge of the main search another learned potential relaxed 76 starts. In 48 more in all, the interstitial had changed places with a near atom. DFT relaxed 8 structures: the lowest of those, and at other charges its own lowest. The perfect crystal was searched likewise, with 3 in DFT.", "known_errors": "This kind of calculation missed its small check against measurements. In Si, r²SCAN binds neutral O 44% and neutral B 90% more strongly than measured, and neutral Au 53% more weakly, though measurements average over sites. A weaker check of sites, mostly against images of nitride alloys, passed with 9 of 10: in eight cases in GaN, AlN and diamond (four from one experiment) r²SCAN puts the solute on the observed side of the core, as its size alone would, and in GaN it picks the dislocation that gathers more Al, but not the one that gathers more Mg. Binding energies in other hosts, and the charge levels, are unchecked. In 15 repeats, a cell with 1.8 times the atoms changed r²SCAN's binding by 0.025 eV (3%) on average, and by up to 0.08 eV (20%) for a charged dopant in GaAs. In 5, a longer line changed it by 0.016 eV (1%) on average. In 29 random cases, two searches from different seeds, one twice as wide and neither with exchanges of atoms, gave main values within 0.05 eV in 25. For a vacancy and an interstitial in SiC they differed by 0.6 and 0.7 eV (19 and 66%). In 6 cases the energy at some charge differed by over 0.1 eV, so the other charges and the levels are less sure. On 67 bindings in 14 semiconductors, r²SCAN in VASP differed by 0.024 eV (2%) on average, and at most by 0.18 eV (43%), for Cu in InP. That leaves out five in which VASP ended in another spin state, and those in which it gave no value. In 58 tests of r²SCAN, PBEsol and RPBE on small cells, these settings gave forces within 0.5% of those at 600 eV with the default cores.", "doubts": ["Some of these results are doubtful; see the notes after them."], "charge": {"at_the_core": 0, "in_the_perfect_crystal": 0}, "binding_energy_eV": {"r²SCAN": 1.49, "HSE06": 1.47, "dielectric-dependent r²SCAN hybrid": 1.5}, "agreement": "All find attraction. They span 0.03 eV, or 2% of their mean size.", "by_charge": {"+2": {"r²SCAN at the core": "leaves holes in a band", "r²SCAN in the perfect crystal": "not calculated"}, "0": {"r²SCAN at the core": "5 Si at 2.38–2.52 Å, 0.0 μB", "r²SCAN in the perfect crystal": "6 Si at 2.40 Å, 0.0 μB", "binding_eV": {"r²SCAN": 1.49, "HSE06": 1.47}}, "−1": {"r²SCAN at the core": "leaves electrons in a band", "r²SCAN in the perfect crystal": "not calculated"}, "−2": {"r²SCAN at the core": "leaves electrons in a band", "r²SCAN in the perfect crystal": "not calculated"}}, "charge_levels": {"about": "Transitions between the charges that count, in eV above the perfect crystal's valence edge, so with no shallow, hydrogen-like ones. HSE06 has only the charges that r²SCAN makes stable, or nearly so, in or near its gap, at the core or in the crystal. The core's are given only within the window in which the clean core stays neutral, as judged by the clean array's bands and by opening a bond to trap two carriers.", "r²SCAN": {"crystal's_gap": 0.77, "in_the_perfect_crystal": "none found", "window": [0.21, 0.54], "at_the_core": "none found", "binding_eV_with_the_Fermi_level_at_the_window's_ends": [1.49, 1.49]}, "HSE06": {"crystal's_gap": 1.15, "in_the_perfect_crystal": "none found", "window": [0.23, 0.93], "at_the_core": "none found", "binding_eV_with_the_Fermi_level_at_the_window's_ends": [1.47, 1.47]}}, "by_place": {"about": "r²SCAN's binding at each unlike place that it relaxed, with the charge 0 there and in the perfect crystal. ", "columns": ["x from the core's middle (Å)", "y", "the clean site's volume (% over the crystal's)", "nearest atoms", "binding (eV)"], "rows": [[-0.9, -2.6, 12.8, "5 Si at 2.38–2.52 Å", 1.49], [-0.7, -1.1, 8.6, "4 Si at 2.29–2.59 Å", 1.3], [0.0, -0.9, 8.6, "5 Si at 2.36–2.63 Å", 1.02], [-1.7, -3.8, 9.9, "6 Si at 2.36–2.90 Å", 1.01], [-0.9, -5.2, 10.6, "6 Si at 2.39–2.56 Å", 0.69]]}, "structures_in_r²SCAN": {"about": "Of the main states. Atoms are given in Å from the guest, with z along the line, and at the core y normal to {001}. The crystal's nearest neighbours are 2.36 Å apart. An interstitial's clean site is the six nearest atoms of the clean cell. A Löwdin charge depends on its basis, and suits only a comparison of the two places.", "clean_core": {"period_ang": 3.85, "in_7.70_ang_of_line": {"rings_of_3_4_5_or_7_atoms": {"5": 4, "7": 4}, "atoms_without_their_four_usual_neighbours": {}}, "shortest_and_longest_bonds_ang": {"Si–Si": [2.27, 2.56]}, "least_and_greatest_bond_angle_deg": [96, 129]}, "at_the_core": {"ang_from_the_core's_middle": 2.7, "side": "away from the extra half-plane (stretched)", "clean_site's_Voronoi_volume_percent_over_the_crystal's": 12.8, "electron's_potential_energy_at_the_clean_site_over_the_far_atoms'_eV": -0.47, "nearest_atoms": "5 Si at 2.38–2.52 Å", "host_atoms_that_moved_over_0.3_bonds": 0, "Lowdin_charge_e": 0.3, "moment_added_to_the_cell_muB": 0.0, "atoms": ["Pt 0.00 0.00 0.00", "Si 1.26 -0.67 -1.90", "Si 1.26 -0.67 1.91", "Si 1.02 -2.20 0.00", "Si -1.63 0.83 -1.74", "Si -1.62 0.83 1.74", "Si -2.10 2.29 0.00", "Si -1.06 -3.50 0.00", "Si -3.14 -2.16 0.00", "Si -0.37 3.83 0.00", "Si 3.32 0.67 -1.94", "Si 3.32 0.67 1.94", "Si -3.36 -0.74 -1.90", "Si -3.36 -0.74 1.90", "Si 3.59 2.03 0.00"]}, "in_the_perfect_crystal": {"nearest_atoms": "6 Si at 2.40 Å", "host_atoms_that_moved_over_0.3_bonds": 0, "Lowdin_charge_e": 0.32, "moment_added_to_the_cell_muB": 0.0, "relaxation_volume_from_the_cell's_pressure_ang3": 14.0, "atoms": ["Pt 0.00 0.00 0.00", "Si 1.77 1.26 -1.03", "Si -0.59 -2.09 -1.03", "Si 0.59 2.09 1.03", "Si -1.77 -1.26 1.03", "Si -1.78 1.26 1.02", "Si 1.78 -1.26 -1.02", "Si -1.65 1.17 -2.85", "Si 1.65 -1.17 2.85", "Si 0.57 1.99 -2.91", "Si -1.68 -1.21 -2.91", "Si 1.68 1.20 2.91", "Si -0.57 -1.99 2.91", "Si -2.81 1.99 -0.96", "Si 2.81 -1.99 0.96"]}}, "notes_on_the_results": {"doubts": ["So whatever happens over about 5 Å from a core may owe more to the cell than to a lone dislocation."]}, "run_times": ["r²SCAN relaxation of the host alone in the dipole's cell, with a search for lower electronic states, in our DFT code (560 atoms): 302 s on 32 vCPUs (AMD EPYC).", "a search of a defect's sites and shapes, with the learned potential PET-MAD, 2 runs (560 to 576 atoms): 450 to 460 s each on 16 vCPUs (AMD EPYC).", "r²SCAN relaxation of the defect in the dipole's cell, with a search for lower electronic states, in our DFT code, 8 runs (561 atoms): 34 to 53 s each on one H100.", "relaxations with a learned potential, and not DFT, 9 runs (561 to 577 atoms): 2 to 19 s each on one shared H100.", "HSE06 single point of the defect in the dipole's cell, with a search for lower electronic states, in our DFT code (561 atoms): 51 s on one H100.", "HSE06 single point of the host alone in the dipole's cell, with a search for lower electronic states, in our DFT code (560 atoms): 49 s on one H100.", "r²SCAN relaxation of carriers that the clean core traps, in the dipole's cell, with a search for lower electronic states, in our DFT code, 2 runs (560 atoms): 529 to 591 s each on 32 vCPUs (AMD EPYC).", "dielectric-dependent r²SCAN hybrid single point of the defect in the dipole's cell, with a search for lower electronic states, in our DFT code (561 atoms): 64 s on one H100.", "dielectric-dependent r²SCAN hybrid single point of the host alone in the dipole's cell, with a search for lower electronic states, in our DFT code (560 atoms): 56 s on one H200.", "r²SCAN relaxation of the host alone in the perfect supercell, with a search for lower electronic states, in our DFT code (576 atoms): 321 s on 32 vCPUs (AMD EPYC).", "r²SCAN relaxation of the defect in the perfect supercell, with a search for lower electronic states, in our DFT code, 3 runs (577 atoms): 34 to 40 s each on one H100.", "HSE06 single point of the defect in the perfect supercell, with a search for lower electronic states, in our DFT code (577 atoms): 55 s on one H100.", "HSE06 single point of the host alone in the perfect supercell, with a search for lower electronic states, in our DFT code (576 atoms): 47 s on one H100.", "dielectric-dependent r²SCAN hybrid single point of the defect in the perfect supercell, with a search for lower electronic states, in our DFT code (577 atoms): 65 s on one H100.", "dielectric-dependent r²SCAN hybrid single point of the host alone in the perfect supercell, with a search for lower electronic states, in our DFT code (576 atoms): 56 s on one H200."]}